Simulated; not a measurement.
{"formula": "KInP2S7", "space_group": "C2", "property": "large polarons", "method": {"name": "r²SCAN, by Fröhlich's model and Feynman's solution of it, from the band masses, the Born charges and the vibrations at Γ", "program": "dft", "known_error": "In our tests on six simple semiconductors and halides, the electrons' coupling lay within 20% of the value that follows from measurements in five (listed by Devreese, arXiv:cond-mat/0004497) and was half of it in CuCl (whose measured phonon we took from memory), and holes, edges of d or f bands and compounds of Pb, Bi or Po weren't tested."}, "notes": ["Spin–orbit coupling is left out. Where an edge is made of the levels of In, other than s levels, it can change that carrier's mass severalfold, and the other values change with the mass.", "Masses are in electron masses, at the polar phonons' energy from each band edge, and α is the Fröhlich coupling. The model leaves out short-range forces, which can trap a carrier whatever its α.", "The remaining notes are on the crystal's structure and ground state.", "The gap in r²SCAN is typically 20 to 30% too narrow, by our tests."], "caution": "Some of these results are doubtful; see the notes after them.", "structure": {"cell": {"a": 8.796, "b": 10.097, "c": 6.415, "beta": 98.08}, "sites": [["K", "2a", 0, 0, 0], ["In", "2b", 0, 0.5846, 0.5], ["P", "4c", 0.2003, 0.2471, 0.586], ["S", "2b", 0, 0.1257, 0.5], ["S", "4c", 0.1493, 0.4095, 0.748], ["S", "4c", 0.1726, 0.6248, 0.2072], ["S", "4c", 0.197, 0.772, 0.6721]], "relaxed_in": "r²SCAN", "starting_structure": "a measured one from the Crystallography Open Database"}, "values": {"electron_frohlich_coupling": null, "electron_polaron_binding_meV": null, "electron_polaron_mass_m_e": null, "hole_frohlich_coupling": null, "hole_polaron_binding_meV": null, "hole_polaron_mass_m_e": null, "mean_longitudinal_polar_phonon_meV": null}, "ground_state": {"method": "r²SCAN", "program": "dft", "energy_above_hull_meV_per_atom": 0, "magnetic_order": "none"}, "notes_on_the_results": {"notes": ["A polar vibration is so soft that the coupling depends on small errors in the forces. The lowest polar one lies at 18 cm⁻¹, and its kinetic energy is 67% S and 30% K. Adding (2.5 meV)² to the square of each vibration's energy changes the coupling by more than our limit of 8%.", "ε∞ is 4.51 and ε₀ is too large to be sure of, and 1/ε∞ − 1/ε₀, as a mean over directions, is 0.147. The longitudinal polar modes that screen most lie between 3 and 72 meV. One mean stands for them only roughly. Of all this, only ε∞ counts as a value.", "Electrons, at Γ: the conductivity mass is 1.6, and α uses ⟨√m⟩² = 2.4. Summed over the polar modes, α is 8.24, and with a mean phonon of 14 meV the length √(ħ/2mω) is 10.6 Å. The polaron is bound by 144 meV, and its mass is 280. With the band's anisotropy, the coupling is taken to add to the polaron's mass as α = 10.89 would in a round band. By direction and band, the masses run from about 0.82 to 22 or more, so one mass stands for them only roughly. The polaron's binding and mass are unsure, since so strongly coupled a carrier may well trap itself and hop, which a large polaron's model doesn't describe. None of these numbers for the electrons counts as a value, since they rest on that soft vibration.", "Holes, at Γ: the conductivity mass is 1.6, and α uses ⟨√m⟩² = 1.7. Summed over the polar modes, α is 6.92, and with a mean phonon of 14 meV the length √(ħ/2mω) is 12.4 Å. The polaron is bound by 115 meV, and its mass is 27. By direction and band, the masses run from about 1.2 to 4.9 or more, so one mass stands for them only roughly. The polaron's binding and mass are unsure, since so strongly coupled a carrier may well trap itself and hop, which a large polaron's model doesn't describe. At 0.43 Å⁻¹ from this edge the band is still within 0.03 eV of it, where even the heaviest fitted mass would put it 0.14 eV away. So the band is flatter along that way than the model takes it to be, or has another valley there, and these carriers' values are rough. None of these numbers for the holes counts as a value, since they rest on that soft vibration.", "The lowest vibration at Γ, at 18 cm⁻¹, is too near zero to tell whether the crystal would distort."]}, "run_times": {"this_property": ["r²SCAN DFPT Γ-point phonons, permittivity and Born charges with their ground state (11 atoms, 54 k-points, further k-points of its own for the field's response): 33 s on 16 vCPUs (AMD EPYC).", "r²SCAN DFPT Γ-point phonons with their ground state (11 atoms, 240 k-points): 73 s on 16 vCPUs (AMD EPYC).", "r²SCAN single point with band energies (11 atoms, 36 k-points, bands at 105 k-points): 11 s on 16 vCPUs (AMD EPYC).", "r²SCAN single point with band energies, 4 runs (11 atoms, 36 k-points): from 8 s (bands at 11 k-points) to 16 s (bands at 13 k-points) on 4 vCPUs (Intel Xeon), summing to 46 s.", "Together these used 34 vCPU-minutes."]}}